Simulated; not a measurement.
{"formula": "SrTiAsF", "space_group": "P4/nmm", "property": "optical response and colour of a metal", "method": {"name": "r²SCAN", "program": "dft", "known_error": "In our tests on 21 metals, its reflectance near 633 nm missed the measured one by 4 percentage points in the median, but by 19 to 28 in copper, TiN and AuAl₂, and in an earlier test by 38 in VN."}, "notes": ["The spectrum is that of independent particles, without local fields or spin–orbit coupling. The free electrons' damping isn't calculated, but taken as 0.1 eV. The transitions between bands are smeared by 0.1 eV, and their lifetimes, which would smooth peaks and dips, are left out.", "A reflectance is a flat surface's at normal incidence, and the colour is that of its mirror reflection in daylight. They and ε are means over polarisations. The film is free-standing and has that mean ε, and the sunlight is AM1.5G. The sphere is far smaller than the wavelength, and a value for a range is a mean over photon energy.", "These are the figures of the magnetic order that is given, and can change much with that order. The plasma energy and colour can be far off if the moments are false.", "The lowest plasmon is taken as the first energy at which ε₁ rises through zero with an ε₂ under 2, or under 5 if that zero is sharp. The strongest peak of energy loss can lie far higher. Over 8 eV ε₁ often grazes zero, so the plasmon can be many eV wide, and another zero could have counted. Its energy hasn't been tested against measurement.", "The remaining notes are on the crystal's structure and ground state.", "r²SCAN can give a metal moments that are too large, or that the real one lacks, and can choose the wrong order."], "caution": "The crystal's structure or ground state is in some doubt; see the notes after the results.", "values": {"unscreened_plasma_energy_of_free_electrons_eV": 1.94, "least_unscreened_plasma_energy_over_polarisations_eV": 0.14, "polarisation_of_plasmon_and_onset": "across c", "lowest_plasmon_eV": 9.51, "interband_onset_eV": 0.34, "reflectance_percent": {"450 nm": 29, "550 nm": 30, "633 nm": 32, "650 nm": 30}, "permittivity_at_633_nm": {"ε1": 11, "ε2": 5.5}, "interband_ε2": {"0.5 eV": 3.0, "0.75 eV": 4.0, "1 eV": 3.2, "1.25 eV": 2.8, "1.5 eV": 2.7, "2 eV": 6.4, "3 eV": 5.2, "5 eV": 6.2}, "colour_CIELAB": {"L*": 63, "a*": -1, "b*": 2, "C*": 2}, "sunlight_absorbed_by_an_opaque_piece_percent": 72, "daylight_through_a_10_nm_film_percent": 47, "width_of_hyperbolic_range_eV": 0.17, "absorption_of_a_small_sphere_in_water_um2_per_um3": {"400 to 700 nm": 13, "700 to 1350 nm": 3.8}, "mean_interband_ε2_from_800_to_2500_nm": 3.2}, "structure": {"origin_choice": 2, "cell": {"a": 4.096, "c": 9.456}, "sites": [["Sr", "2c", 0.25, 0.25, 0.3527], ["Ti", "2a", 0.75, 0.25, 0], ["As", "2c", 0.25, 0.25, 0.8242], ["F", "2b", 0.75, 0.25, 0.5]], "relaxed_in": "r²SCAN", "starting_structure": "a calculated one from the Open Quantum Materials Database"}, "ground_state": {"method": "r²SCAN", "program": "dft", "energy_above_hull_meV_per_atom": 42, "magnetic_order": "ferromagnetic", "kind_of_order_is_decided_in_this_method": false}, "notes_on_the_results": {"notes": ["The free electrons' plasma energy is 1.94 eV (2.4 across c and 0.1 along c). The plasmon is given for light polarised across c, where the crystal conducts best. That polarisation's ε₁ first rises through zero at 0.66 eV, but with an ε₂ of 7.2 that is too damped to count as a plasmon. The lowest zero that is sharp, or has little loss, is the plasmon at 9.51 eV.", "Up to 8 eV, the mean ε₂ of the transitions between bands has local peaks of 4.1 at 0.8 eV, 9.3 at 2.5 eV, 7.7 at 4.6 eV and 8.0 at 6.8 eV. For light polarised across c, the ε₂ of the transitions between bands first reaches 1 at 0.34 eV. A clear window, in which it stays under 1 just above the plasmon, is looked for only where the plasmon lies under 5 eV.", "At 633 nm, depending on the polarisation, it reflects 34% across c and 28% along c, a contrast of 6 points.", "Between 0.5 and 5 eV, a small sphere of it in water absorbs with its most prominent peak at 3.92 eV, where its cross-section for each volume is 27 μm² per μm³ and ε is 2.4 + 6.1i for the polarisation that absorbs most. By 5 eV that cross-section has risen further, to 58. The sphere's plasmon needs ε₁ near −3.5 and a small ε₂.", "From 0.3 eV, the lowest energy that is looked at, to 0.47 eV the crystal is hyperbolic: ε₁ is negative for one polarisation and positive for another, and in both larger in size than ε₂. The loss matters least at 0.30 eV, where ε is −42 + 19i across c and 6.5 + 0.42i along c. Its upper end is set by the negative ε₁, and just beyond it ε is −8.7 + 9.0i across c.", "The remaining notes are on the crystal's structure and ground state.", "The magnetic order is undecided, since the lowest states are too close to rank with confidence."]}, "run_times": {"this_property": ["r²SCAN single point with independent-particle optics (8 atoms, 576 k-points, 113 bands, k·p interpolation between the k-points, spin-polarised): 81 s on 4 vCPUs (AMD EPYC)."]}}